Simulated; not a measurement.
{"formula": "Mg3BN3", "space_group": "P6_3/mmc", "property": "point defect", "of": {"defect": "C on N's site", "site": ["N", "4e", 0, 0, 0.0837]}, "method": {"name": "HSE06 supercell at one k-point, with the atoms held where r²SCAN left them after a search in PBEsol, and corrected for its size", "program": "VASP 6.6.1, with our DFT code for the band gap and the permittivities, and pydefect 0.10.1 for the correction", "known_error": "Only two deep acceptors' levels were checked, which were 0.06 and 0.13 eV deeper than measured; it binds localised holes less deeply than our study in r²SCAN, by up to 2 eV in the widest gaps."}, "notes": ["Only the nearest neighbours are listed, so longer bonds may be left out.", "The remaining notes are on the crystal's structure and ground state.", "The gap in r²SCAN is typically 20 to 30% too narrow, by our tests."], "caution": "Some of these results are doubtful; see the notes after them.", "structure": {"cell": {"a": 3.535, "c": 16.006}, "sites": [["Mg", "2b", 0, 0, 0.25], ["Mg", "4f", "1/3", "2/3", 0.1227], ["B", "2a", 0, 0, 0], ["N", "2c", "1/3", "2/3", 0.25], ["N", "4e", 0, 0, 0.0837]], "relaxed_in": "r²SCAN", "starting_structure": "a measured one from the Crystallography Open Database"}, "values": {"host_band_gap_eV": 2.53, "stable_charges": [0, -1], "further_charges_may_be_stable": true, "transition_levels": [{"charges": "0/-1", "above_valence_band_eV": null, "below_conduction_band_eV": null}]}, "ground_state": {"method": "r²SCAN", "program": "our DFT code", "energy_above_hull_meV_per_atom": 16, "magnetic_order": "none"}, "notes_on_the_results": {"notes": ["Charges from +1 to −1 were calculated, in a supercell of 126 atoms whose images lie 10.6 Å apart. There, at one mean-value k-point, away from Γ, VASP relaxed six defect structures with PBEsol, and then, with r²SCAN, the best at each charge that the defect held. A relaxation stops, often at its first step in the second functional, once it is predicted to gain under 4 meV more in the first or 8 meV in the second, and that gain is counted. One that runs out of steps may have up to 50 meV left. The size correction (after Kumagai and Oba) uses a static permittivity of 6.3 to 13.6 by axis. Of two sites it is on the one that is lowest at a charge of −1, by 1.59 eV in PBEsol. Its other charges were started only there, and on another site its levels may differ.", "VASP then ran HSE06 on two of the defect's structures and on the perfect cell, with the atoms held. Those are the states that were stable in r²SCAN or might become so, and the hybrid hasn't tested any other charge. The valence-band top is the perfect cell's highest level, moved by r²SCAN's step from its k-point to the true top, and the gap of 2.5 eV is HSE06's by our DFT code.", "As the Fermi level rises through the gap, the defect's charge goes from 0 to −1. (0/−1) isn't settled: at a charge of 0, the study in r²SCAN, with self-interaction taken out, traps its hole, and the hybrid binds it less than that study does, and by under 0.6 eV if at all, on a structure from that study. It isn't known whether the defect can turn positive.", "Counting from the valence-band top, the study from r²SCAN's energies, in the same gap, has (0/−1) at 0.89 eV. That study's energy at a charge of 0 isn't plain r²SCAN's, whose self-interaction tends to spread a carrier. The trapped hole's energy is taken from its orbital, as calculated in the same structure without that carrier.", "At a charge of −1, it has 1 B at 1.41 Å and 3 Mg at 2.14 Å, where N had 1 B at 1.34 Å and 3 Mg at 2.13 Å.", "With self-interaction taken out, the study in r²SCAN traps a hole 0.89 eV from the valence-band top, at a charge of 0. Methods can differ by half an eV or more on such a carrier, even on one structure.", "These further numbers aren't settled. A state at a charge of 0 isn't counted, since a carrier is bound less than in r²SCAN with its self-interaction taken out. If it is counted, then by HSE06's own states, at 0 and −1, (0/−1) lies 0.50 eV above the valence-band top.", "No starting structure put a second hole into the first one's distortion, so a state with two may lie lower than any here, which would deepen its level or add one.", "HSE06 often makes so wide a gap too narrow, by a few tenths of an eV or, in the widest, by over 2 eV, so levels may lie further from one edge or both than is given, and one just inside the true gap may be missed.", "The remaining notes are on the crystal's structure and ground state.", "Only estimates put some other structures of this formula higher, so one may still be lower. They rest partly on a stored DFT result in our DFT code's r²SCAN+rVV10, shifted by a fit to the scale of our DFT code's r²SCAN, and partly on a structure that a learned potential relaxed, and DFT didn't."]}, "run_times": {"this_property": ["Our DFT code, r²SCAN single point (14 atoms, 98 k-points): 6 s on 4 vCPUs (AMD EPYC).", "Our DFT code, HSE06 single point (14 atoms, 98 k-points): 17 s on 16 vCPUs (AMD EPYC).", "Our DFT code, r²SCAN single point with band energies (14 atoms, 128 k-points, bands at 4 k-points): 8 s on 4 vCPUs (AMD EPYC).", "Our DFT code, r²SCAN DFPT Γ-point phonons, permittivity and Born charges with their ground state (14 atoms, 128 k-points, further k-points of its own for the field's response): 18 s on 16 vCPUs (AMD EPYC).", "pydefect, finite-size charge corrections, 15 runs: 2 to 8 s each on 4 vCPUs, summing to 66 s.", "Its runs, timed or not, include those on the perfect crystal, and the semilocal search for the defect's structures."]}}